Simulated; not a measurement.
{"formula": "Pt3GeSi2", "space_group": "P2_1/m", "property": "plasma frequency and Fermi velocity", "method": {"name": "r²SCAN", "program": "The DFT code and BoltzTraP2 26.3.1", "known_error": "In our tests on 28 metals, its plasma frequencies missed the measured ones by 13% in the median and were mostly too high, most of all in the magnets Fe and FeSn, at 1.7 and 2.6 times the measured."}, "notes": ["BoltzTraP2 interpolated the bands from 798 irreducible k-points. The sums over the Fermi surface are at 300 K, without spin–orbit coupling. The plasma frequency is Drude's, unscreened. All electrons are taken to have one mean free path λ, which isn't calculated. Correlations that make electrons heavier are left out."], "values": {"plasma_frequency_eV": 4.25, "rms_fermi_velocity_1e5_m_per_s": 6.33, "resistivity_times_mean_free_path_1e-16_ohm_m2": 18.5, "lowest_plasma_frequency_eV": 3.24, "highest_plasma_frequency_eV": 5.1, "resistivity_times_mean_free_path_along_best_axis_1e-16_ohm_m2": 12.8, "resistivity_times_mean_free_path_along_worst_axis_1e-16_ohm_m2": 31.5}, "structure": {"cell": {"a": 6.007, "b": 3.475, "c": 9.058, "beta": 101.14}, "sites": [["Pt", "2e", 0.0942, 0.25, 0.1507], ["Pt", "2e", 0.309, 0.25, 0.8266], ["Pt", "2e", 0.3182, 0.25, 0.505], ["Ge", "2e", 0.9537, 0.25, 0.6228], ["Si", "2e", 0.4938, 0.25, 0.2861], ["Si", "2e", 0.701, 0.25, 0.9633]], "relaxed_in": "r²SCAN", "starting_structure": "a calculated one from the Alexandria database"}, "ground_state": {"method": "r²SCAN", "program": "dft", "energy_above_hull_meV_per_atom": 84, "magnetic_order": "none"}, "notes_on_the_results": {"notes": ["The plasma frequency is 5.10 eV at 2° from the normal to the ab plane, 4.20 along b and 3.24 at 2° from a, with a root mean square of 4.25. On their own k-mesh, these sums have 0.27 states per eV and atom at the Fermi level.", "The resistivity times λ is 12.8 × 10⁻¹⁶ Ω m² normal to the ab plane, 19.0 along b and 31.5 along a, with a harmonic mean of 18.5."]}, "run_times": {"this_property": ["r²SCAN single point with band energies, 5 runs (12 atoms, 252 k-points): from 8 s (bands at 116 k-points) to 30 s (bands at 798 k-points) on 16 vCPUs, summing to 94 s.", "BoltzTraP2, band interpolation and Boltzmann transport, 3 runs (12 atoms, 5 bands): from 7 s (116 irreducible k-points) to 8 s (798 irreducible k-points) on 4 vCPUs (Intel Xeon), summing to 23 s.", "Together these used 27 vCPU-minutes."]}}